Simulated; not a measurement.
{"formula": "RbAuBr2Cl", "space_group": "C2/m", "property": "band gap", "method": {"name": "HSE06, without phonons or spin–orbit coupling, but for the values that name the coupling", "program": "dft", "known_error": "In our one test on a compound with trivalent Cu, Ag or Au, the mixed-valent AgO, HSE06's gap was a few tenths of an eV narrower than the measured one, though it often overstates other metals' gaps between d levels."}, "notes": ["HSE06's band edges were sought on its k-mesh, at points where the ground state's bands lie at or near their edges, and where its own levels pointed to a narrower gap. So a place that symmetry doesn't fix is usually taken from those bands, and is only rough.", "The change that spin–orbit coupling makes to the gap is from HSE06 made self-consistent with it.", "Coordinates of k are in the reciprocal axes of the conventional cell."], "structure": {"cell": {"a": 12.599, "b": 7.309, "c": 7.975, "beta": 122.92}, "sites": [["Rb", "4i", 0.2449, 0, 0.7624], ["Au", "2a", 0, 0, 0], ["Au", "2d", 0, 0.5, 0.5], ["Br", "8j", 0.029, 0.2613, 0.3059], ["Cl", "4i", 0.2169, 0, 0.1531]], "relaxed_in": "r²SCAN+rVV10", "starting_structure": "a calculated one, made by putting other elements into a structure from the Materials Project or the Crystallography Open Database and relaxing it with the learned potential PET-OMat"}, "values": {"band_gap_eV": 0.69, "gap_type": "indirect", "valence_top_at": "near k = (0.48, 0, −0.41)", "conduction_bottom_at": "near k = (0, 0.5, 0)", "least_direct_gap_eV": 0.77, "least_direct_gap_at": "near k = (0, 0.47, 0)", "band_gap_with_spin_orbit_eV": 0.66, "least_direct_gap_with_spin_orbit_eV": 0.75}, "ground_state": {"method": "r²SCAN+rVV10", "program": "dft", "energy_above_hull_meV_per_atom": 0, "band_gap_eV": 0.36, "band_gap_with_spin_orbit_eV": 0.31, "magnetic_order": "none"}, "notes_on_the_results": {"notes": ["The coupling changes the ground state's gap by at most a third, and on average narrows its direct gaps by under a third of the least one, so the bands are taken not to be inverted by it.", "In hindsight, the test on AgO probably shows no error of HSE06's."]}, "run_times": {"this_property": ["HSE06 single point with band energies, 3 runs (10 atoms): from 21 s (16 k-points, bands at 8 k-points) to 28 s (36 k-points, bands at 8 k-points) on 16 vCPUs (Intel Xeon), summing to 77 s.", "HSE06+SOC single point with band energies (10 atoms, 36 k-points, bands at 3 k-points): 2.6 min on 32 vCPUs (Intel Xeon).", "Together these used 1.7 vCPU-hours."]}}